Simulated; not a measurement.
{"material": "amorphous Al₂Si₂O₇ on InP", "family": "amorphous insulators on silicon, germanium and other cubic channels", "design": {"channel": "InP", "host": "Si", "guest": "Al", "share": 0.5, "nitrogen": 0}, "what": "one cell of amorphous Al₂Si₂O₇", "formula": "Al22O77Si22", "method": "Quenched from the melt with the learned potential PET-MAD, which also gave the vibrations, and relaxed with its cell in r²SCAN (our DFT code). The gap with vibrations is from one snapshot, so its difference from the gap at rest is noisy. A gap is at Γ. It passes over one filled level for every 20 anions, and up to as many empty ones that are spread over fewer than ten atoms. The optical permittivity is from r²SCAN in VASP.", "check_against_measurements": {"summary": "This method failed its check, against internal photoemission from one group on 12 channels and photoemission from seven groups on silicon. Between channels, a change in the insulator's conduction edge over the channel's valence edge was 0.68 eV off (root mean square), where 0.5 was allowed and predicting no change gives 0.70. A change of insulator was 0.69 eV off for electrons, against 0.64, and 0.87 for holes, against 0.92. Without silica, both were about twice as far off as predicting no change. Against internal photoemission, the conduction edges of insulators other than silica lay 0.5 eV too low on silicon, on average, and 0.5 eV too high on germanium. Barriers for holes were 0.7 eV too high on average, and Al₂O₃'s and HfO₂'s on silicon 0.9 to 2.3 eV too high. Nine of the alloy channels weren't compared, SiGe among them. The channel's gap, which the barrier for electrons subtracts, is unchecked, as are the density, the permittivity and the bonds.", "properties": {}}, "caveats": ["By our own rule, a cell is partly crystallised if its cations' strongest Bragg peak is over half a perfect crystal's. Glassy ones have 0.15 to 0.4 of it, and some lie between.", "The hybrid's gaps of these glasses can miss those of real films by about 2 eV either way. Silica's is 9.9 eV against a measured 8.9 (Afanas'ev and Stesmans, 2000)."], "quench_ps": 13.8, "partly_crystallised": false, "density_g_cm3": 2.332, "optical_permittivity_zz": 2.25, "gap_ev": {"r2scan": 4.85, "hse06": 5.946, "dielectric_dependent_pbe0": 8.693, "dielectric_dependent_pbe0_with_vibrations": 8.47}, "cations": {"Al": {"anions_around": 4.136, "median_bond_angstrom": 1.778}, "Si": {"anions_around": 4.0, "median_bond_angstrom": 1.62}}, "largest_force_left_ev_angstrom": 0.039, "structure_from_learned_potential": {"lattice_angstrom": [[12.007, 0.0, 0.0], [0.0, 12.007, 0.0], [0.0, 0.0, 12.007]], "sites_fractional": [["O", 0.3519, 0.7376, 0.2564], ["Al", 0.6204, 0.1988, 0.1169], ["O", 0.4054, 0.002, 0.9316], ["O", 0.7373, 0.7104, 0.1248], ["Al", 0.6324, 0.7918, 0.1732], ["O", 0.1234, 0.3464, 0.4584], ["Al", 0.0072, 0.9549, 0.9439], ["O", 0.4087, 0.5451, 0.3844], ["O", 0.2623, 0.8307, 0.6136], ["Al", 0.565, 0.5103, 0.7382], ["O", 0.6922, 0.861, 0.4819], ["O", 0.8044, 0.5637, 0.4663], ["O", 0.8241, 0.411, 0.3096], ["O", 0.2006, 0.6305, 0.3799], ["O", 0.5411, 0.3013, 0.0332], ["O", 0.1608, 0.0304, 0.6274], ["O", 0.3586, 0.604, 0.0829], ["O", 0.9169, 0.223, 0.0822], ["Si", 0.8633, 0.2586, 0.5544], ["Si", 0.1495, 0.8989, 0.6007], ["O", 0.2765, 0.2041, 0.5465], ["O", 0.8159, 0.6355, 0.9394], ["O", 0.2792, 0.4311, 0.5585], ["O", 0.5555, 0.2781, 0.6417], ["O", 0.7447, 0.69, 0.6263], ["Al", 0.0513, 0.4389, 0.5463], ["Si", 0.8515, 0.1227, 0.0187], ["O", 0.162, 0.2296, 0.725], ["Al", 0.7705, 0.8742, 0.3599], ["Al", 0.2102, 0.2842, 0.0047], ["O", 0.0095, 0.3719, 0.2001], ["Si", 0.5746, 0.2734, 0.7723], ["O", 0.7425, 0.2874, 0.4935], ["Al", 0.9496, 0.8845, 0.4705], ["Si", 0.019, 0.2395, 0.1673], ["O", 0.8871, 0.7715, 0.3972], ["O", 0.5346, 0.1169, 0.1925], ["Si", 0.3371, 0.4782, 0.1301], ["O", 0.5656, 0.7323, 0.2888], ["Si", 0.1676, 0.3539, 0.7761], ["O", 0.3327, 0.0944, 0.7373], ["O", 0.8622, 0.5246, 0.1196], ["O", 0.9362, 0.9609, 0.8154], ["Si", 0.3229, 0.498, 0.665], ["O", 0.2641, 0.6181, 0.6767], ["Si", 0.9388, 0.8638, 0.7299], ["O", 0.8871, 0.7527, 0.791], ["Al", 0.1921, 0.8449, 0.9364], ["O", 0.0214, 0.5771, 0.5181], ["Al", 0.5536, 0.9845, 0.2286], ["Si", 0.3071, 0.7442, 0.7094], ["O", 0.3989, 0.7486, 0.4468], ["O", 0.4958, 0.1878, 0.8422], ["O", 0.0613, 0.8379, 0.6853], ["O", 0.4535, 0.5146, 0.6538], ["Si", 0.727, 0.825, 0.6038], ["Al", 0.5554, 0.7689, 0.7834], ["O", 0.6588, 0.3182, 0.1994], ["O", 0.3278, 0.3891, 0.0259], ["O", 0.7774, 0.1712, 0.312], ["O", 0.5268, 0.8831, 0.1191], ["O", 0.0888, 0.8914, 0.481], ["O", 0.3408, 0.3219, 0.3787], ["Al", 0.5851, 0.4133, 0.1197], ["Si", 0.8321, 0.2444, 0.8012], ["O", 0.2294, 0.4747, 0.2067], ["O", 0.3218, 0.2112, 0.9322], ["O", 0.4556, 0.4399, 0.1947], ["Si", 0.8936, 0.1222, 0.3535], ["O", 0.1491, 0.9815, 0.9381], ["O", 0.9204, 0.377, 0.5678], ["Al", 0.4461, 0.8788, 0.9959], ["Si", 0.7622, 0.5955, 0.0617], ["Al", 0.7753, 0.6535, 0.7933], ["O", 0.2568, 0.779, 0.8282], ["O", 0.8439, 0.1999, 0.6736], ["O", 0.6984, 0.266, 0.8147], ["O", 0.0434, 0.801, 0.9586], ["O", 0.1646, 0.6847, 0.1574], ["O", 0.6563, 0.8535, 0.7121], ["O", 0.9968, 0.1524, 0.2713], ["Al", 0.9635, 0.4731, 0.7823], ["Si", 0.3301, 0.6493, 0.3848], ["O", 0.5243, 0.3928, 0.8286], ["Al", 0.4469, 0.4121, 0.3471], ["Si", 0.7756, 0.5583, 0.5932], ["O", 0.0829, 0.4308, 0.6995], ["O", 0.9157, 0.0071, 0.0418], ["O", 0.8637, 0.8767, 0.6097], ["Si", 0.2919, 0.7127, 0.1319], ["O", 0.02, 0.5697, 0.8693], ["O", 0.6651, 0.4774, 0.6205], ["O", 0.6287, 0.6292, 0.7953], ["O", 0.6513, 0.5207, 0.0536], ["O", 0.8786, 0.9823, 0.3806], ["O", 0.9894, 0.5642, 0.2899], ["O", 0.4398, 0.746, 0.7054], ["O", 0.2914, 0.4128, 0.7701], ["Al", 0.9299, 0.624, 0.4198], ["Al", 0.1384, 0.5793, 0.2579], ["Al", 0.9633, 0.6897, 0.9114], ["Si", 0.3814, 0.1086, 0.8603], ["O", 0.8455, 0.5439, 0.7124], ["O", 0.3069, 0.8172, 0.0445], ["O", 0.9257, 0.168, 0.4768], ["O", 0.1312, 0.3469, 0.9032], ["O", 0.6904, 0.911, 0.2465], ["O", 0.8657, 0.1498, 0.8868], ["O", 0.1409, 0.226, 0.1133], ["Al", 0.7217, 0.3091, 0.334], ["Al", 0.6212, 0.3553, 0.5395], ["O", 0.7221, 0.1262, 0.0493], ["O", 0.5307, 0.7988, 0.918], ["Al", 0.4341, 0.3183, 0.9374], ["Si", 0.4602, 0.7992, 0.3364], ["Si", 0.9134, 0.461, 0.2275], ["Si", 0.2333, 0.139, 0.6556], ["O", 0.4679, 0.9303, 0.3331], ["Si", 0.2538, 0.3218, 0.4792], ["O", 0.5794, 0.3717, 0.4005], ["O", 0.8955, 0.3569, 0.826]]}, "structure_after_r2scan": {"lattice_angstrom": [[11.923, 0.035, 0.133], [0.035, 11.99, 0.444], [0.133, 0.444, 12.191]], "sites_fractional": [["O", 0.3484, 0.732, 0.25], ["Al", 0.6269, 0.1977, 0.1258], ["O", 0.4078, 0.0035, 0.9415], ["O", 0.7329, 0.7123, 0.1195], ["Al", 0.6351, 0.7901, 0.1812], ["O", 0.1229, 0.3562, 0.4706], ["Al", 0.0033, 0.9482, 0.9363], ["O", 0.4123, 0.5405, 0.3636], ["O", 0.2692, 0.8396, 0.6154], ["Al", 0.5656, 0.5149, 0.7325], ["O", 0.6952, 0.866, 0.483], ["O", 0.8027, 0.5702, 0.4643], ["O", 0.8146, 0.4144, 0.3125], ["O", 0.1945, 0.6094, 0.369], ["O", 0.5496, 0.3008, 0.0338], ["O", 0.1696, 0.0396, 0.6264], ["O", 0.3605, 0.602, 0.0835], ["O", 0.9288, 0.2165, 0.0757], ["Si", 0.8633, 0.262, 0.5562], ["Si", 0.1562, 0.9102, 0.6009], ["O", 0.284, 0.2241, 0.5667], ["O", 0.8106, 0.6391, 0.9354], ["O", 0.2846, 0.4511, 0.5468], ["O", 0.5491, 0.284, 0.6437], ["O", 0.7526, 0.689, 0.6237], ["Al", 0.0466, 0.4468, 0.5501], ["Si", 0.859, 0.1171, 0.0238], ["O", 0.1509, 0.2262, 0.7348], ["Al", 0.7745, 0.8832, 0.3616], ["Al", 0.213, 0.2911, 0.0057], ["O", 0.9989, 0.3735, 0.1951], ["Si", 0.5736, 0.2767, 0.7708], ["O", 0.7402, 0.2884, 0.5004], ["Al", 0.9571, 0.8858, 0.4691], ["Si", 0.019, 0.2432, 0.1662], ["O", 0.8939, 0.7797, 0.3948], ["O", 0.532, 0.1147, 0.1952], ["Si", 0.3358, 0.4725, 0.1258], ["O", 0.5628, 0.726, 0.2948], ["Si", 0.1648, 0.3511, 0.7745], ["O", 0.33, 0.1004, 0.7516], ["O", 0.8588, 0.5312, 0.1191], ["O", 0.9262, 0.955, 0.813], ["Si", 0.3243, 0.5026, 0.6575], ["O", 0.2655, 0.6212, 0.6778], ["Si", 0.9398, 0.8655, 0.727], ["O", 0.8935, 0.7462, 0.7823], ["Al", 0.1915, 0.8387, 0.9303], ["O", 0.0172, 0.5863, 0.5171], ["Al", 0.5487, 0.9786, 0.2264], ["Si", 0.3091, 0.7445, 0.7102], ["O", 0.3815, 0.7311, 0.4407], ["O", 0.4964, 0.1908, 0.8491], ["O", 0.0668, 0.8486, 0.6884], ["O", 0.4562, 0.5195, 0.6477], ["Si", 0.7327, 0.8251, 0.6027], ["Al", 0.5569, 0.7666, 0.7869], ["O", 0.6563, 0.3158, 0.2038], ["O", 0.3322, 0.3921, 0.0208], ["O", 0.7723, 0.174, 0.3244], ["O", 0.5296, 0.881, 0.1197], ["O", 0.0951, 0.9057, 0.4843], ["O", 0.3359, 0.3243, 0.3819], ["Al", 0.5841, 0.41, 0.1175], ["Si", 0.8337, 0.2397, 0.8008], ["O", 0.2231, 0.4638, 0.1974], ["O", 0.3232, 0.213, 0.941], ["O", 0.4521, 0.4278, 0.19], ["Si", 0.8923, 0.1294, 0.3618], ["O", 0.1463, 0.975, 0.9235], ["O", 0.9142, 0.3838, 0.5653], ["Al", 0.451, 0.8754, 0.9983], ["Si", 0.7568, 0.6006, 0.0591], ["Al", 0.777, 0.6514, 0.7873], ["O", 0.2553, 0.7711, 0.8274], ["O", 0.8542, 0.1987, 0.6776], ["O", 0.6992, 0.2656, 0.8061], ["O", 0.0407, 0.7928, 0.953], ["O", 0.1628, 0.6796, 0.1523], ["O", 0.6642, 0.8473, 0.7124], ["O", 0.9943, 0.1579, 0.2749], ["Al", 0.9636, 0.47, 0.7892], ["Si", 0.3231, 0.6352, 0.3738], ["O", 0.5254, 0.3942, 0.8261], ["Al", 0.4476, 0.4062, 0.3415], ["Si", 0.783, 0.5571, 0.5929], ["O", 0.0791, 0.433, 0.6992], ["O", 0.9223, 0.9984, 0.0419], ["O", 0.8691, 0.8778, 0.6058], ["Si", 0.2916, 0.7086, 0.1287], ["O", 0.0155, 0.5616, 0.8742], ["O", 0.6688, 0.4782, 0.6211], ["O", 0.629, 0.626, 0.7935], ["O", 0.6472, 0.5246, 0.054], ["O", 0.8806, 0.9889, 0.3857], ["O", 0.984, 0.5608, 0.2885], ["O", 0.4432, 0.7451, 0.7095], ["O", 0.2905, 0.4047, 0.7556], ["Al", 0.9295, 0.6289, 0.4134], ["Al", 0.134, 0.5668, 0.2502], ["Al", 0.9622, 0.684, 0.9076], ["Si", 0.38, 0.1127, 0.8701], ["O", 0.8475, 0.5398, 0.7141], ["O", 0.3077, 0.8144, 0.038], ["O", 0.9259, 0.1753, 0.4788], ["O", 0.1324, 0.3488, 0.9017], ["O", 0.6898, 0.9075, 0.2494], ["O", 0.8608, 0.1421, 0.8911], ["O", 0.1456, 0.2347, 0.1201], ["Al", 0.7143, 0.3095, 0.3396], ["Al", 0.621, 0.3623, 0.5407], ["O", 0.7321, 0.1236, 0.0681], ["O", 0.5314, 0.7987, 0.917], ["Al", 0.4413, 0.3155, 0.9411], ["Si", 0.4521, 0.7888, 0.335], ["Si", 0.9062, 0.4637, 0.2284], ["Si", 0.2328, 0.1458, 0.6674], ["O", 0.4586, 0.92, 0.329], ["Si", 0.255, 0.3353, 0.4863], ["O", 0.5785, 0.3703, 0.402], ["O", 0.8979, 0.3484, 0.8282]]}, "run_times": ["r²SCAN and HSE06 on the channel's crystal in our DFT code (8 atoms): 28 s on 16 vCPUs (AMD EPYC).", "melt, quench and vibrations of the glass with PET-MAD, 6 runs (121 atoms): 1,973 to 2,787 s each on 4 vCPUs (AMD EPYC).", "r²SCAN relaxation of the glass in our DFT code, 6 runs (121 atoms): 88 to 274 s each on 16 vCPUs (AMD EPYC).", "levels of the glass in our DFT code, once with HSE06 and twice with dielectric-dependent PBE0, 6 runs (121 atoms): 221 to 248 s each on 16 vCPUs (AMD EPYC).", "melt and quench of the insulator on the channel with PET-MAD, 10 runs (265 atoms): 907 to 1,501 s each on 16 vCPUs (AMD EPYC, Intel Xeon).", "r²SCAN relaxation of the stack in our DFT code, 10 runs (265 atoms): 253 to 641 s each on 16 vCPUs (Intel Xeon)."]}